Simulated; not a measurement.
{"formula": "AgAu3S2", "space_group": "R-3m", "property": "electronic permittivity and Born charges", "method": {"name": "HSE06 perturbation theory, with the ions held, on the structure from r²SCAN+rVV10", "program": "dft", "known_error": "In our tests of HSE06 on 19 crystals without moments, the electronic permittivity was typically 2% from the measured one, and at worst 35% too low."}, "notes": ["The indices and the reflectance, at normal incidence, hold well below the gap and above the vibrations, and the polarisability is by Clausius and Mossotti's relation. A single permittivity is a mean over directions, and the single index and the reflectance follow from the mean electronic permittivity. The principal indices are listed lowest first, and the birefringence is their spread.", "Tensors have x along a and y in the plane of a and b, and a Born tensor is that of the atom at its site's listed position, with a row for each direction of the field.", "The structure's stability wasn't tested in HSE06.", "The values leave out spin–orbit coupling.", "The remaining notes are on the crystal's structure and ground state.", "r²SCAN+rVV10 puts Cu's and Ag's filled d levels too high, so such a compound's gap is typically 0.6 to 1.1 eV too narrow, and can close.", "With spin–orbit coupling a gap in r²SCAN+rVV10 is usually too narrow, so it needn't be nearer the real one than the gap without."], "caution": "Some of these results are doubtful; see the notes after them.", "structure": {"cell": {"a": 6.432, "c": 11.387}, "sites": [["Ag", "3a", 0, 0, 0], ["Au", "9e", 0.5, 0, 0], ["S", "6c", 0, 0, 0.2143]], "relaxed_in": "r²SCAN+rVV10", "starting_structure": "a calculated one, made by putting other elements into a structure from the Materials Project or the Crystallography Open Database and relaxing it with the learned potential PET-OMat"}, "values": {"electronic_permittivity": 7.13, "refractive_index": 2.67, "principal_refractive_indices": [2.461, 2.768, 2.768], "birefringence": 0.308, "reflectance_below_the_gap": 0.207, "electronic_polarisability_Å3_per_formula_unit": 21.8, "electronic_permittivity_tensor": [[7.66, 0, 0], [0, 7.66, 0], [0, 0, 6.06]], "born_charges_e": [{"site": "Ag", "mean": 1.35, "tensor": [[1.41, 0, 0], [0, 1.41, 0], [0, 0, 1.22]]}, {"site": "Au", "mean": 0.14, "tensor": [[-0.39, 0, 0], [0, 0.79, 0.58], [0, 0.47, 0.03]]}, {"site": "S", "mean": -0.89, "tensor": [[-1.01, 0, 0], [0, -1.01, 0], [0, 0, -0.65]]}]}, "ground_state": {"method": "r²SCAN+rVV10", "program": "dft", "energy_above_hull_meV_per_atom": 34, "magnetic_order": "none"}, "notes_on_the_results": {"notes": ["Those differ slightly, which adds to the error of any difference between the runs, and can by itself fail a check.", "The field's k-mesh was a little too coarse. So HSE06's response is corrected by two thirds of the change that r²SCAN shows from that mesh to a converged one, since HSE06's electronic permittivity changed by about that share in our tests. Uncorrected, the mean electronic permittivity is 6.89.", "The remaining notes are on the crystal's structure and ground state.", "The crystal's relaxation moved far from the starting structure."]}, "run_times": {"this_property": ["HSE06 single point (6 atoms, 50 k-points): 8 s on 16 vCPUs (AMD EPYC).", "HSE06 DFPT permittivity and Born charges with their ground state (6 atoms, 50 k-points): 3.5 min on 16 vCPUs (AMD EPYC).", "r²SCAN DFPT permittivity and Born charges with their ground state (6 atoms, 50 k-points): 49 s on 4 vCPUs (AMD EPYC).", "r²SCAN DFPT permittivity and Born charges with their ground state (6 atoms, 5×5×5 k-mesh, further k-points of its own for the field's response): 45 s on 4 vCPUs (AMD EPYC).", "Together these used 64 vCPU-minutes."]}}